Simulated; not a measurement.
{"formula": "RuAsTe", "space_group": "P2_1/c", "property": "electronic permittivity and Born charges", "method": {"name": "HSE06 perturbation theory, with the ions held, on the structure from r²SCAN", "program": "dft", "known_error": "In our tests of HSE06 on 19 crystals without moments, the electronic permittivity was typically 2% from the measured one, and at worst 35% too low."}, "notes": ["The indices and the reflectance, at normal incidence, hold well below the gap and above the vibrations, and the polarisability is by Clausius and Mossotti's relation. A single permittivity is a mean over directions, and the single index and the reflectance follow from the mean electronic permittivity. The principal indices are listed lowest first, and the birefringence is their spread.", "Tensors have x along a and y in the plane of a and b, and a Born tensor is that of the atom at its site's listed position, with a row for each direction of the field.", "The structure's stability wasn't tested in HSE06.", "The values leave out spin–orbit coupling."], "caution": "Some of these results are doubtful; see the notes after them.", "structure": {"cell": {"a": 6.396, "b": 6.327, "c": 6.439, "beta": 113.39}, "sites": [["Ru", "4e", 0.215, 0.009, 0.2056], ["As", "4e", 0.1462, 0.1436, 0.8309], ["Te", "4e", 0.344, 0.6247, 0.134]], "relaxed_in": "r²SCAN", "starting_structure": "a calculated one from the Materials Project"}, "values": {"electronic_permittivity": 16.0, "refractive_index": 3.99, "principal_refractive_indices": [3.779, 4.085, 4.111], "birefringence": 0.332, "reflectance_below_the_gap": 0.359, "electronic_polarisability_Å3_per_formula_unit": 11.9, "electronic_permittivity_tensor": [[15.6, 0, -1.2], [0, 16.9, 0], [-1.2, 0, 15.3]], "born_charges_e": [{"site": "Ru", "mean": -5.26, "tensor": [[-5.38, -0.52, 0.1], [-0.3, -4.92, 0.19], [0.23, 0.07, -5.49]]}, {"site": "As", "mean": 3.31, "tensor": [[3.53, -0.38, -0.4], [-0.52, 3.12, 0.28], [-0.05, 0.19, 3.29]]}, {"site": "Te", "mean": 1.96, "tensor": [[1.86, -0.02, 0.3], [0.05, 1.81, -0.16], [-0.19, 0.2, 2.2]]}]}, "ground_state": {"method": "r²SCAN", "program": "dft", "energy_above_hull_meV_per_atom": 0, "magnetic_order": "none"}, "notes_on_the_results": {"notes": ["Where the gap without exact exchange is narrow or closed, as it is here, HSE06's electronic permittivity can be far off.", "The remaining notes are on the crystal's structure and ground state.", "Without spin–orbit coupling, a narrow gap in r²SCAN of a compound of Sb, Te, Hg or Tl can be too wide as well as too narrow."]}, "run_times": {"this_property": ["HSE06 single point (12 atoms, 36 k-points): 23 s on 16 vCPUs (AMD EPYC).", "HSE06 DFPT permittivity and Born charges with their ground state (12 atoms, 36 k-points, 8×8×8 k-mesh for the field's response in a reduced basis, 2×2×2 k-mesh for the exact exchange in that response): 41 min on 32 vCPUs (AMD EPYC).", "Together these used 22 vCPU-hours."]}}